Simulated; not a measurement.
{"material": "amorphous Zr₀.₈Mg₀.₂O₁.₈ on monolayer MoS₂", "family": "amorphous insulators on monolayer channels", "design": {"channel": "MoS2", "host": "Zr", "guest": "Mg", "share": 0.2, "nitrogen": 0}, "what": "one cell of amorphous Zr₀.₈Mg₀.₂O₁.₈", "formula": "Mg7Zr28O63", "method": "Quenched from the melt with the learned potential PET-MAD, which also gave the vibrations, and relaxed with its cell in r²SCAN (our DFT code). The gap with vibrations is from one snapshot, so its difference from the gap at rest is noisy. A gap is at Γ. It passes over one filled level for every 20 anions, and up to as many empty ones that are spread over fewer than ten atoms. The optical permittivity is from r²SCAN in VASP.", "check_against_measurements": {"summary": "This method failed its check, against 20 barriers for holes by photoemission on MoS₂ and WS₂ of one or more layers. A change of insulator was 1.31 eV off (root mean square), where 0.5 was allowed and predicting no change gives 1.28. The values were 1.0 eV off, and the worst, one each of TiO₂ and ZnO, 2.5 eV. Three changes of channel on silica were 0.95 eV off, against 0.57. Six conduction edges by internal photoemission were from 0.4 eV too low to 1.4 eV too high. These figures are from before hydrogen was tethered to the anions in the melt. The channel's gap, which the barrier for electrons subtracts, is unchecked, as are the density, the permittivity and the bonds.", "properties": {}}, "caveats": ["By our own rule, a cell is partly crystallised if its cations' strongest Bragg peak is over half a perfect crystal's. Glassy ones have 0.15 to 0.4 of it, and some lie between.", "The hybrid's gaps of these glasses can miss those of real films by about 2 eV either way. Silica's is 9.9 eV against a measured 8.9 (Afanas'ev and Stesmans, 2000)."], "quench_ps": 14.1, "partly_crystallised": false, "density_g_cm3": 4.813, "optical_permittivity_zz": 4.129, "gap_ev": {"r2scan": 4.453, "hse06": 5.528, "dielectric_dependent_pbe0": 6.224, "dielectric_dependent_pbe0_with_vibrations": 5.865}, "cations": {"Mg": {"anions_around": 5.0, "median_bond_angstrom": 2.04}, "Zr": {"anions_around": 6.25, "median_bond_angstrom": 2.11}}, "largest_force_left_ev_angstrom": 0.02, "structure_from_learned_potential": {"lattice_angstrom": [[10.915, 0.0, 0.0], [0.0, 10.915, 0.0], [0.0, 0.0, 10.915]], "sites_fractional": [["O", 0.2568, 0.0424, 0.3827], ["Zr", 0.6397, 0.0174, 0.3111], ["Mg", 0.5307, 0.7432, 0.3242], ["O", 0.1058, 0.2392, 0.7321], ["Zr", 0.6073, 0.2938, 0.0949], ["Zr", 0.2631, 0.6706, 0.4423], ["O", 0.9169, 0.453, 0.7932], ["O", 0.8077, 0.7246, 0.115], ["Zr", 0.7908, 0.4084, 0.4231], ["O", 0.4283, 0.2883, 0.4564], ["O", 0.729, 0.2368, 0.4838], ["O", 0.2818, 0.4931, 0.3732], ["O", 0.3707, 0.8239, 0.3695], ["O", 0.6884, 0.9378, 0.8366], ["Zr", 0.9489, 0.5872, 0.9246], ["Zr", 0.4589, 0.4631, 0.3423], ["O", 0.8277, 0.9516, 0.0268], ["O", 0.3413, 0.8004, 0.1027], ["O", 0.4785, 0.8828, 0.6427], ["Mg", 0.438, 0.7972, 0.7985], ["O", 0.404, 0.9704, 0.8791], ["Zr", 0.3587, 0.965, 0.5349], ["O", 0.5018, 0.6222, 0.7498], ["O", 0.1129, 0.4662, 0.2007], ["O", 0.4937, 0.0462, 0.426], ["O", 0.222, 0.8258, 0.5536], ["O", 0.7936, 0.5636, 0.5469], ["O", 0.8942, 0.1693, 0.8415], ["O", 0.0652, 0.632, 0.776], ["Zr", 0.9583, 0.5426, 0.6339], ["O", 0.7209, 0.3953, 0.2386], ["Zr", 0.9086, 0.9125, 0.1833], ["O", 0.3698, 0.0276, 0.1748], ["Zr", 0.6605, 0.95, 0.6594], ["O", 0.5905, 0.8835, 0.2046], ["O", 0.108, 0.5769, 0.5059], ["O", 0.8222, 0.0363, 0.6418], ["Zr", 0.9057, 0.3343, 0.1521], ["Mg", 0.439, 0.6477, 0.0637], ["O", 0.7788, 0.2323, 0.0662], ["O", 0.0134, 0.0805, 0.5055], ["Zr", 0.0089, 0.6329, 0.2032], ["Zr", 0.2527, 0.2788, 0.6339], ["O", 0.5679, 0.0961, 0.006], ["Zr", 0.0953, 0.4242, 0.3893], ["Zr", 0.5691, 0.2809, 0.5882], ["O", 0.2438, 0.4618, 0.6768], ["Zr", 0.4453, 0.1527, 0.8467], ["O", 0.3136, 0.2352, 0.9544], ["O", 0.0593, 0.9438, 0.7779], ["Zr", 0.3889, 0.1749, 0.2998], ["Zr", 0.5401, 0.4651, 0.8586], ["O", 0.2182, 0.231, 0.2309], ["O", 0.3774, 0.5185, 0.9502], ["O", 0.0426, 0.2655, 0.047], ["O", 0.9682, 0.2724, 0.3166], ["Zr", 0.8124, 0.7557, 0.4664], ["Zr", 0.7328, 0.7995, 0.9599], ["O", 0.1683, 0.7174, 0.288], ["Zr", 0.254, 0.8863, 0.237], ["O", 0.2681, 0.7378, 0.7892], ["O", 0.8953, 0.5024, 0.0799], ["Zr", 0.599, 0.5982, 0.5938], ["O", 0.0462, 0.702, 0.0414], ["Mg", 0.704, 0.5759, 0.1779], ["O", 0.6053, 0.4442, 0.4626], ["Zr", 0.2131, 0.3353, 0.0706], ["Mg", 0.0056, 0.311, 0.867], ["O", 0.4522, 0.6266, 0.4734], ["Mg", 0.7592, 0.0955, 0.9358], ["Zr", 0.2416, 0.5569, 0.8253], ["Zr", 0.1092, 0.7967, 0.6972], ["O", 0.4241, 0.3081, 0.7229], ["O", 0.6869, 0.761, 0.6159], ["O", 0.4304, 0.3448, 0.1948], ["O", 0.5771, 0.1239, 0.6907], ["Zr", 0.9845, 0.0924, 0.7088], ["O", 0.5659, 0.2908, 0.9102], ["O", 0.1738, 0.2723, 0.4653], ["Zr", 0.093, 0.1286, 0.3505], ["O", 0.723, 0.9307, 0.4591], ["O", 0.9543, 0.391, 0.5277], ["O", 0.9563, 0.741, 0.5944], ["O", 0.315, 0.0995, 0.6512], ["Mg", 0.8381, 0.0897, 0.4724], ["O", 0.5061, 0.5969, 0.2204], ["O", 0.6233, 0.4899, 0.0203], ["O", 0.8164, 0.687, 0.85], ["O", 0.0811, 0.98, 0.2179], ["O", 0.5449, 0.7693, 0.9686], ["O", 0.929, 0.7811, 0.3144], ["O", 0.8309, 0.0427, 0.2836], ["Zr", 0.4713, 0.938, 0.046], ["O", 0.6922, 0.6715, 0.361], ["O", 0.9202, 0.5126, 0.3248], ["O", 0.5744, 0.1731, 0.241], ["O", 0.6304, 0.4295, 0.6912], ["O", 0.1274, 0.4556, 0.9357]]}, "structure_after_r2scan": {"lattice_angstrom": [[11.114, -0.22, -0.156], [-0.22, 10.837, -0.386], [-0.156, -0.386, 10.711]], "sites_fractional": [["O", 0.2653, 0.0441, 0.3774], ["Zr", 0.641, 0.0283, 0.3208], ["Mg", 0.5513, 0.7604, 0.3464], ["O", 0.0809, 0.217, 0.7361], ["Zr", 0.6114, 0.2923, 0.0915], ["Zr", 0.2816, 0.6775, 0.448], ["O", 0.9308, 0.4517, 0.8039], ["O", 0.7672, 0.7459, 0.1218], ["Zr", 0.7915, 0.4062, 0.4289], ["O", 0.423, 0.3065, 0.441], ["O", 0.7284, 0.2283, 0.4733], ["O", 0.2847, 0.498, 0.3693], ["O", 0.3784, 0.8289, 0.3687], ["O", 0.6804, 0.9339, 0.828], ["Zr", 0.9572, 0.5937, 0.9401], ["Zr", 0.4603, 0.4719, 0.3405], ["O", 0.8309, 0.9481, 0.0202], ["O", 0.3362, 0.7951, 0.0896], ["O", 0.4819, 0.8817, 0.6313], ["Mg", 0.4506, 0.7953, 0.7873], ["O", 0.3998, 0.9687, 0.8696], ["Zr", 0.3679, 0.9739, 0.5294], ["O", 0.5302, 0.6281, 0.7517], ["O", 0.1001, 0.4435, 0.2134], ["O", 0.4942, 0.0824, 0.4368], ["O", 0.2271, 0.8386, 0.5495], ["O", 0.8035, 0.5508, 0.5677], ["O", 0.8599, 0.138, 0.8017], ["O", 0.0708, 0.6493, 0.7993], ["Zr", 0.9693, 0.5426, 0.6448], ["O", 0.7306, 0.3965, 0.2382], ["Zr", 0.9037, 0.8826, 0.1738], ["O", 0.3541, 0.0291, 0.1595], ["Zr", 0.6553, 0.9587, 0.6491], ["O", 0.5723, 0.9, 0.2034], ["O", 0.1237, 0.5845, 0.5182], ["O", 0.8307, 0.9813, 0.5779], ["Zr", 0.9106, 0.3449, 0.1616], ["Mg", 0.4511, 0.6594, 0.0693], ["O", 0.7829, 0.2428, 0.0501], ["O", 0.0274, 0.0802, 0.5014], ["Zr", 0.0195, 0.628, 0.231], ["Zr", 0.2324, 0.2688, 0.6555], ["O", 0.5699, 0.101, 0.9968], ["Zr", 0.105, 0.4199, 0.4042], ["Zr", 0.5552, 0.2773, 0.5753], ["O", 0.2013, 0.4466, 0.702], ["Zr", 0.4329, 0.1513, 0.8358], ["O", 0.2915, 0.2429, 0.9281], ["O", 0.0728, 0.9438, 0.7797], ["Zr", 0.3921, 0.1818, 0.2885], ["Zr", 0.5468, 0.4688, 0.8559], ["O", 0.2151, 0.2299, 0.2235], ["O", 0.3923, 0.5313, 0.9396], ["O", 0.0283, 0.2764, 0.0249], ["O", 0.9633, 0.2471, 0.3142], ["Zr", 0.819, 0.7836, 0.483], ["Zr", 0.7243, 0.7971, 0.9465], ["O", 0.182, 0.71, 0.2903], ["Zr", 0.255, 0.8798, 0.2297], ["O", 0.2852, 0.7251, 0.766], ["O", 0.899, 0.5176, 0.0961], ["Zr", 0.6197, 0.5984, 0.5945], ["O", 0.0136, 0.7361, 0.0839], ["Mg", 0.7028, 0.5846, 0.1864], ["O", 0.6095, 0.4401, 0.4566], ["Zr", 0.1982, 0.3326, 0.0636], ["Mg", 0.9602, 0.2865, 0.8522], ["O", 0.4634, 0.6325, 0.481], ["Mg", 0.7529, 0.0862, 0.9348], ["Zr", 0.2415, 0.5642, 0.8423], ["Zr", 0.126, 0.7952, 0.6956], ["O", 0.4169, 0.3141, 0.7078], ["O", 0.7056, 0.7655, 0.631], ["O", 0.4346, 0.3455, 0.1868], ["O", 0.5731, 0.1283, 0.6886], ["Zr", 0.9779, 0.0602, 0.6914], ["O", 0.5417, 0.2964, 0.9139], ["O", 0.1808, 0.2727, 0.4744], ["Zr", 0.1051, 0.1211, 0.3412], ["O", 0.6523, 0.8973, 0.4477], ["O", 0.9625, 0.3854, 0.5336], ["O", 0.9652, 0.7416, 0.6015], ["O", 0.3129, 0.0972, 0.6633], ["Mg", 0.8666, 0.1233, 0.4482], ["O", 0.5146, 0.6078, 0.2269], ["O", 0.6344, 0.495, 0.0212], ["O", 0.8221, 0.6738, 0.8603], ["O", 0.0815, 0.9638, 0.2207], ["O", 0.5402, 0.7789, 0.9644], ["O", 0.9309, 0.7654, 0.325], ["O", 0.8238, 0.0105, 0.2973], ["Zr", 0.4687, 0.9456, 0.0417], ["O", 0.7048, 0.6649, 0.3829], ["O", 0.9298, 0.4971, 0.3368], ["O", 0.5717, 0.1734, 0.2335], ["O", 0.6329, 0.4211, 0.6891], ["O", 0.1411, 0.5004, 0.981]]}, "run_times": ["r²SCAN and HSE06 on the channel in our DFT code, 2 runs (3 to 12 atoms): 8 to 30 s each on 16 vCPUs (AMD EPYC, Intel Xeon).", "melt, quench and vibrations of the glass with PET-MAD, 6 runs (98 atoms): 1,348 to 2,539 s each on 4 vCPUs (AMD EPYC).", "r²SCAN relaxation of the glass in our DFT code, 6 runs (98 atoms): 128 to 372 s each on 16 vCPUs (AMD EPYC, Intel Xeon).", "levels of the glass in our DFT code, once with HSE06 and twice with dielectric-dependent PBE0, 6 runs (98 atoms): 221 to 658 s each on 16 vCPUs (AMD EPYC, Intel Xeon).", "melt and quench of the film with PET-MAD, 16 runs (124 atoms): 1,217 to 3,455 s each on 4 vCPUs (AMD EPYC, Intel Xeon).", "relaxation of the sheet on the film with PET-MAD and D3, 16 runs (160 atoms): 345 to 771 s each on 4 vCPUs (AMD EPYC, Intel Xeon).", "r²SCAN+rVV10 relaxation of the stack in our DFT code, 16 runs (160 atoms): 58 to 186 s each on 16 vCPUs (AMD EPYC, Intel Xeon)."]}